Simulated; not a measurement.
{"step": "CH3N(C)CH2* → CH3NC* + CH2*", "face": "CoAl(110)", "about": "Part of a network of reactions for the thermal atomic layer deposition of CoAl on itself. The slab was cut from the crystal at rev-vdW-DF2's lattice (a = 2.839 Å), and is 6.2 Å thick, with its lowest 50% of atoms held and Al and Co outermost. It's the face that NiAl and RhAl have lowest in rev-vdW-DF2, and its surface energy is 5% above that of CoAl's own lowest, (210), at the middle of the film's range of chemical potentials. In rev-vdW-DF2's tests of this slab with Cl, CO and an adatom, a finer k-mesh than the energies' moved an energy of adsorption by up to 0.02 eV (0.8%), a wider cell (where the site was the same) by 0.006 eV (0.3%), and more held layers by 0.04 eV (1.9%), where the percentages are of those energies' mean size. The clean slab has no moment in rev-vdW-DF2, but r²SCAN+rVV10 has a magnetic state that is 41 meV an atom lower, which isn't used.", "method": "Plane-wave PAW DFT in our DFT code. rev-vdW-DF2 made the structures and vibrations, from starts that learned potentials proposed, and r²SCAN+rVV10, optB88-vdW and RPBE are single points on those structures. optB88-vdW is close kin to rev-vdW-DF2, so their agreement shows little, and RPBE has no dispersion, so it binds large fragments too weakly. A star marks what is adsorbed. Each fragment is alone in its cell on a clean face, where a film that grows is crowded and rough. Energies are electronic, with no zero-point energy unless they say so. The slab is Al32Co32, with its lowest 32 atoms held, in a cell of 0.91 nm² by 25 Å, with a dipole correction. Its k-mesh is 2×2 shifted for structures and 3×3 shifted for energies, which are extrapolated from a Gaussian smearing of 0.2 eV. Each energy had a search for lower electronic states. rev-vdW-DF2's also tested for a magnet, and the other methods have spin only where it found one. Wavenumbers are with the slab held still, so by the reduced mass the stretch of a bond to one of its atoms is too low, by up to about half where that atom is much the lighter. Reactants and products are each at their lowest found, and apart, from runs that aren't among those timed here. Atoms count as bonded within 1.22 times the sum of their covalent radii plus 0.1 Å, and hollows of different stacking aren't told apart.", "search": "The learned potential PET-MAD began 18 scans and 40 guesses with the bonds half made, and refined the lowest, which it also tried at 24 other places. Another learned potential climbed from 32 copies of the lowest tops. DFT tried 4 of the lowest paths, and a lower one may exist. Moves between sites and conformers are taken to be faster than the step. One calculator jumped between all these structures, which is the likely cause of any warning on its trajectory's energy.", "known_errors": ["Against 15 barriers of small molecules on Ru, Rh, Ir and NiAl, derived from measurements (three are those of functionals that match molecular beams, one of them RPBE), the mean absolute error was 0.41 eV (46% of the mean size) in rev-vdW-DF2, 0.50 (55%) in r²SCAN+rVV10, 0.35 (39%) in optB88-vdW and 0.16 (18%) in RPBE. On average rev-vdW-DF2 put the 7 from the gas 0.56 eV (77%) too low, the 5 splittings on the surface 0.29 eV (31%) too low and the 3 recombinations 0.28 eV (22%) too high. In rev-vdW-DF2, 29 differences between them of over 0.2 eV (0.87 on average) were 58% off, and 86% had the right sign. So rev-vdW-DF2 missed our pass mark (0.2 eV and 25%, with differences under 50% off and 85% right in sign). RPBE met it. Trends between faces are barely tested. No measured case had a halogen, a precursor or a large ligand, or was on Mo or a silicide.", "A random 162 steps were searched again on PET-MAD alone, about three times as hard and from another seed. In rev-vdW-DF2 its top was over 0.1 eV lower (about 14% of a typical barrier) in 24, and that much higher in 11. Only 10 of the lower ones were converged saddles that lead to the products, and those were at most 0.5 eV lower.", "As a test of the program alone, VASP made r²SCAN+rVV10 single points on the same structures for 1099 steps of smaller fragments without spin. Its barriers differed from our DFT code's by a mean 0.004 eV (0.6% of their mean size), and by at most 0.03."], "outcome": "The top is a saddle that was converged on DFT's forces, with a negative curvature along its mode. DFT relaxations from its two sides gave the structures before and after it. Those could stop at 0.05 eV/Å, so either may be a shelf and no true minimum.", "top_above_the_reactants_eV": {"rev-vdW-DF2": 0.94, "r²SCAN+rVV10": 0.94, "optB88-vdW": 0.93, "RPBE": 0.96, "range": "0.03 eV, 3% of their mean size (0.01 eV without RPBE)"}, "reaction_energy_eV": {"rev-vdW-DF2": -0.28, "r²SCAN+rVV10": -0.55, "optB88-vdW": -0.22, "RPBE": -0.17, "range": "0.38 eV, 125% of their mean size (0.33 eV without RPBE)", "signs": "agree"}, "rates": {"about": "By transition-state theory, at kT/h over the highest in free energy of the top and the two sides, with no tunnelling, diffusion or count of equivalent paths. Where two fragments meet, a constant is per site, and is to be multiplied by both coverages. The adsorbate's atoms vibrate harmonically on a rigid slab, with imaginary modes and those under 50 cm⁻¹ raised to that, which understates the entropy of what is loosely bound.", "°C": [200, 300, 400], "forward": {"rev-vdW-DF2_zero_point_change_to_the_top_eV": -0.11, "rev-vdW-DF2_prefactor_over_the_top_at_300_°C_per_s": "8.6e+12", "log10_rate_constant_per_s": {"rev-vdW-DF2": [4.0, 5.6, 6.8], "r²SCAN+rVV10": [3.9, 5.6, 6.7], "optB88-vdW": [4.1, 5.7, 6.9], "RPBE": [3.8, 5.4, 6.6], "range": [0.3, 0.3, 0.3], "range_without_RPBE": [0.2, 0.1, 0.2]}}, "backward": {"rev-vdW-DF2_zero_point_change_to_the_top_eV": 0.05, "rev-vdW-DF2_prefactor_over_the_top_at_300_°C_per_s": "1.4e+12", "log10_rate_constant_per_s": {"rev-vdW-DF2": [-1.4, 0.9, 2.6], "r²SCAN+rVV10": [-4.3, -1.4, 0.6], "optB88-vdW": [-0.7, 1.6, 3.1], "RPBE": [-0.5, 1.7, 3.3], "range": [3.8, 3.1, 2.7], "range_without_RPBE": [3.6, 3.0, 2.5]}}}, "in_rev-vdW-DF2": {"apart": {"CH3N(C)CH2*": "C to 2 Al and 2 Co; C to 1 Co", "CH2*": "C to 2 Al and 2 Co; H to 1 Co", "CH3NC*": "C to 2 Al and 2 Co; N to 1 Co"}, "along_the_path": {"before": {"eV_against_the_top_on_the_structures_mesh": -0.95, "parting_N2–C3_Å": 1.46, "bonded": "C to 2 Al and 2 Co; C to 1 Co"}, "top": {"eV_against_the_top_on_the_structures_mesh": 0.0, "parting_N2–C3_Å": 1.96, "bonded": "C to 2 Al and 2 Co; C to 1 Al and 2 Co"}, "after": {"eV_against_the_top_on_the_structures_mesh": -1.02, "parting_N2–C3_Å": 3.15, "bonded": "C to 2 Al and 2 Co; C to 1 Al and 2 Co"}}, "at_the_top": {"bonds_to_the_slab_Å": {"C1–Co(s)": [1.8, 1.94], "C1–Al(s)": [2.39, 2.52], "C3–Co(s)": [2.04, 2.28], "C3–Al(s)": [2.29]}, "own_bonds_Å": {"C1–N2": 1.29, "C3–H4": 1.1, "C3–H5": 1.11, "N2–C6": 1.45, "C6–H7": 1.1, "C6–H8": 1.1, "C6–H9": 1.1}, "bader_charge_e": -1.12, "bader_charges_e": {"C1": -0.09, "N2": -1.07, "C3": -0.47, "H4": 0.05, "H5": 0.02, "C6": 0.35, "H7": 0.05, "H8": 0.03, "H9": 0.03}, "work_function_eV": {"clean": 5.0, "with_it": 4.06}, "d_band_centre_of_the_bonded_atoms_when_clean_eV": -0.72, "moment_of_the_cell_μB": 0.86, "largest_move_of_a_slab_atom_Å": 0.23, "wavenumbers_cm-1": "505i 54 94 150 160 211 268 344 352 423 531 628 804 906 981 1055 1108 1354 1363 1421 1432 1511 2848 2906 2982 2984 3028", "structure_Å": "C1 0.00 0.00 1.19; N2 -0.32 -0.66 2.25; C3 -1.15 -2.29 1.54; H4 -2.03 -2.29 2.19; H5 -0.36 -2.88 2.07; C6 -0.87 -0.13 3.49; H7 -0.24 0.70 3.83; H8 -1.90 0.24 3.34; H9 -0.87 -0.93 4.25; Al(s) -1.76 1.30 -0.05; Al(s) 1.68 -1.15 -0.06; Co(s) 0.67 1.10 -0.08; Co(s) -0.91 -1.12 -0.11; Al(s) 0.04 -3.43 -0.05; Co(s) -2.41 -3.24 -0.11"}}, "doubts": ["Some of these results are doubtful; see the notes after them."], "notes_on_the_results": {"doubts": ["The top has a moment, but r²SCAN+rVV10 would make the whole slab a magnet. So that method ran without spin, and its energy includes rev-vdW-DF2's change with spin, of -0.01 eV.", "The top had the program's warning on its electronic state: unconfirmed state."]}, "run_times": ["a search for a fragment's poses with the learned potential PET-MAD (73 atoms): 529 s on 16 vCPUs (AMD EPYC).", "a search for a step's saddles with the learned potential PET-MAD (73 atoms): 838 s on 16 vCPUs (AMD EPYC).", "rev-vdW-DF2 search for a saddle and its ends in our DFT code, with the learned potential PET-MAD choosing the steps, 2 runs (73 atoms): 440 to 1,174 s each on 16 vCPUs (AMD EPYC).", "rev-vdW-DF2 relaxation of a slab in our DFT code (64 atoms): 17 s on 16 vCPUs (AMD EPYC).", "rev-vdW-DF2 single point on a slab in our DFT code, with a search for lower electronic states, 4 runs (64 to 73 atoms): 11 to 719 s each on 16 vCPUs (AMD EPYC).", "r²SCAN+rVV10 single point on a slab in our DFT code, with a search for lower electronic states, 2 runs (64 to 73 atoms): 66 to 114 s each on 16 vCPUs (AMD EPYC).", "optB88-vdW single point on a slab in our DFT code, with a search for lower electronic states, 2 runs (64 to 73 atoms): 23 to 684 s each on 16 vCPUs (AMD EPYC).", "RPBE single point on a slab in our DFT code, with a search for lower electronic states, 2 runs (64 to 73 atoms): 18 to 679 s each on 16 vCPUs (AMD EPYC).", "searches for saddles and their ends with a learned potential, and not DFT (73 atoms): 19 s on one shared H100.", "rev-vdW-DF2 force constants of an adsorbate by finite differences in our DFT code, 2 runs (73 atoms): 412 to 478 s each on 16 vCPUs (AMD EPYC)."]}